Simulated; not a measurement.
{"series": "Guests in place of N at the Σ5 (210)[001] symmetric tilt boundary of TiN (rock salt)", "what_changes": "the guest", "about": "These values are gathered from the members' own records, and the series may have further members that aren't given here. A pair of members is compared in the methods that have both. The methods disagree on it if two put it in opposite orders, each by more than any stated margin, and it's otherwise too close to tell if one is within that margin. Signs are counted likewise. A percentage is null where the mean size is within the margin. Agreement between methods doesn't show that they're right.", "quantities": [{"quantity": "segregation energy, in eV: the guest's lowest form at the boundary less its lowest in the bulk, so negative where it's bound", "methods_and_checks": ["r²SCAN relaxations, from a learned potential's search, with the other methods as single points on those structures, scaled to their own lattices. They're at 0 K, with one guest in a small periodic cell. A guest is kept to its named sort of site, in the bulk too, though it may prefer another. In our tests on 6 cases in conducting compounds, twice the area moved the lowest segregation energy by 0.03 eV on average (3% of the mean size, and at most 0.05 eV), and the change in the work of separation by 0.02 eV on average (2% of the mean size, and at most 0.03 eV). Harder searches on other potentials found a form over 0.05 eV lower, in the bulk or at the boundary, in 1 of 20 random cases, and on the faces in 1 of 20. The wider cells were of NiAl, RuAl and TiN, the searches were in those, ZrN and TaN, and neither had a silicide or an antisite. Too few measurements could be compared to pass or fail our segregation energies in conducting compounds. Against the only one, a loosely measured free energy in NiAl, r²SCAN bound the guest too strongly, by 438% of the measured size."], "members": [{"member": "C in place of N", "r²SCAN": -0.07, "PBEsol": -0.04, "RPBE": -0.05}, {"member": "O in place of N", "r²SCAN": -0.3, "PBEsol": -0.37, "RPBE": -0.31}, {"member": "Cl in place of N", "note": "In r²SCAN, at the boundary, the final single point has forces of up to 0.40 eV/Å, so the form may lie somewhat lower.", "r²SCAN": -2.71, "PBEsol": -2.64, "RPBE": -2.39}], "agreement": {"margin": 0.05, "all methods": {"on_each_member's_sign": {"agree": 2, "disagree": 0, "too_close_to_tell": 1}, "on_each_pair's_order": {"agree": 3, "disagree": 0}}, "PBEsol against r²SCAN": {"on_each_member's_sign": {"agree": 2, "disagree": 0, "too_close_to_tell": 1}, "on_each_pair's_order": {"agree": 3, "disagree": 0}, "mean_difference": 0.01, "mean_absolute_difference_as_percent_of_the_mean_size": 5.5, "mean_absolute_difference_in_changes_between_members_as_percent_of_their_mean_size": 5.3}, "RPBE against r²SCAN": {"on_each_member's_sign": {"agree": 2, "disagree": 0, "too_close_to_tell": 1}, "on_each_pair's_order": {"agree": 3, "disagree": 0}, "mean_difference": 0.11, "mean_absolute_difference_as_percent_of_the_mean_size": 11.4, "mean_absolute_difference_in_changes_between_members_as_percent_of_their_mean_size": 12.5}}}, {"quantity": "change in the ideal work of separation, in eV for each guest, when the boundary is parted into two free faces, with the guest in its lowest form on or just under either face", "methods_and_checks": ["r²SCAN relaxations, from a learned potential's search, with the other methods as single points on those structures, scaled to their own lattices. They're at 0 K, with one guest in a small periodic cell. A guest is kept to its named sort of site, in the bulk too, though it may prefer another. In our tests on 6 cases in conducting compounds, twice the area moved the lowest segregation energy by 0.03 eV on average (3% of the mean size, and at most 0.05 eV), and the change in the work of separation by 0.02 eV on average (2% of the mean size, and at most 0.03 eV). Harder searches on other potentials found a form over 0.05 eV lower, in the bulk or at the boundary, in 1 of 20 random cases, and on the faces in 1 of 20. The wider cells were of NiAl, RuAl and TiN, the searches were in those, ZrN and TaN, and neither had a silicide or an antisite. Too few measurements could be compared to pass or fail our changes to cohesion in conducting compounds. r²SCAN had the right sign for 0 of 2 guests that mechanical tests find to strengthen NiAl's boundaries, or for 2 of 2 with the guest left where the cut finds it. No other compound was checked."], "members": [{"member": "C in place of N", "r²SCAN": -0.09, "PBEsol": -0.08, "RPBE": -0.07}, {"member": "O in place of N", "r²SCAN": -0.38, "PBEsol": -0.43, "RPBE": -0.39}, {"member": "Cl in place of N", "note": "In r²SCAN, at the boundary, the final single point has forces of up to 0.40 eV/Å, so the form may lie somewhat lower.", "r²SCAN": -2.35, "PBEsol": -2.28, "RPBE": -2.47}], "agreement": {"margin": 0.05, "all methods": {"on_each_member's_sign": {"agree": 3, "disagree": 0}, "on_each_pair's_order": {"agree": 3, "disagree": 0}}, "PBEsol against r²SCAN": {"on_each_member's_sign": {"agree": 3, "disagree": 0}, "on_each_pair's_order": {"agree": 3, "disagree": 0}, "mean_difference": 0.01, "mean_absolute_difference_as_percent_of_the_mean_size": 4.6, "mean_absolute_difference_in_changes_between_members_as_percent_of_their_mean_size": 5.3}, "RPBE against r²SCAN": {"on_each_member's_sign": {"agree": 3, "disagree": 0}, "on_each_pair's_order": {"agree": 3, "disagree": 0}, "mean_difference": -0.0367, "mean_absolute_difference_as_percent_of_the_mean_size": 5.3, "mean_absolute_difference_in_changes_between_members_as_percent_of_their_mean_size": 6.2}}}]}